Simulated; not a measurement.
{"formula": "Tb2S3", "space_group": "Pnma", "property": "Bader charges", "method": {"name": "r²SCAN, with Bader's analysis of the density", "program": "our DFT code", "known_error": "In our tests on ten compounds of lanthanides with 4f in the core, our DFT code's charge on the lanthanide was 0.03 to 0.08 e higher than VASP's, and no other element's differed by more."}, "notes": ["A Bader charge is not an oxidation state: in a salt it's usually smaller, and in an alloy it also counts how the atoms share the space.", "Our own script averages the atoms' charges, and gives any maximum of the density on a bond between two like atoms of a non-metal or metalloid to those atoms.", "The remaining notes are on the crystal's structure and ground state.", "Tb is calculated as trivalent, with its 4f electrons held in the core, so their moment and levels are left out. Its PAW file is pslibrary's, regenerated with an added f projector that was set by agreement with VASP."], "caution": "The crystal's structure or ground state is in some doubt; see the notes after the results.", "values": {"mean_charges_e": {"Tb": 1.95, "S": -1.3}, "mean_basin_volumes_Å3": {"Tb": 15.8, "S": 25.8}}, "structure": {"cell": {"a": 7.329, "b": 3.901, "c": 15.232}, "sites": [["Tb", "4c", 0.1406, 0.25, 0.2046], ["Tb", "4c", 0.2659, 0.25, 0.9572], ["S", "4c", 0.0102, 0.25, 0.3924], ["S", "4c", 0.1508, 0.25, 0.7815], ["S", "4c", 0.3763, 0.25, 0.5677]], "relaxed_in": "r²SCAN", "starting_structure": "a calculated one from the Materials Project"}, "ground_state": {"method": "r²SCAN", "program": "our DFT code", "energy_above_hull_meV_per_atom": 5, "magnetic_order_without_4f_moments": "none"}, "notes_on_the_results": {"notes": ["The remaining notes are on the crystal's structure and ground state.", "The crystal lies 5 meV per atom above another structure of this formula, one from the Materials Project in space group Pnma too but with its atoms arranged differently.", "At its size, the gap in r²SCAN is typically 20 to 40% too narrow, by our tests, and can be under half the real one."]}, "run_times": {"this_property": ["Our DFT code, r²SCAN single point with Bader charges (20 atoms, 100 k-points): 38 s on 4 vCPUs (AMD EPYC)."]}}